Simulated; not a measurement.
{"subject": "InGaZnO₄ with Nb on 6.25% of the Zn sites (7.7×10²⁰ cm⁻³)", "series": ["Dopants on 6.25% of the Zn sites of InGaZnO₄ (7.7×10²⁰ cm⁻³)", "Nb on Zn in InGaZnO₄"], "host": {"name": "InGaZnO₄", "space_group": "R3m", "conventional_vectors_ang": {"a": [-1.655, 2.867, 0.0], "b": [3.311, 0.0, 0.0], "c": [0.0, 0.0, -25.765]}, "about": "Its lattice was relaxed beforehand in our DFT code, with r²SCAN. It's a crystal with its Ga and Zn in separate layers. Real IGZO has those mixed, and in transistors is mostly amorphous.", "conduction_edge_at": "Γ", "valence_edge_at": "0.33 of the way from Γ to Z"}, "cell": {"about": "One neutral dopant in a periodic cell with the undoped lattice, so the dopants form an ordered array, all of them substitutional, with no pairs, clusters or compensating defects. It doesn't show whether so much can be dissolved, or how much of it would be active in a real sample. In particular, one neutral dopant can't form a negative DX centre by taking another's electron.", "formula": "Zn15In16Ga16O64Nb", "nearest_dopants_apart_ang": 11.5, "vectors_ang": [[-6.621, 3.823, 8.588], [6.621, 3.823, 8.588], [0.0, 7.646, -8.588]]}, "structure": {"method": "r²SCAN in VASP 6.6.1 (our patched build), on a k-mesh of 3×3×3, through Γ, with our own optimiser. PBEsol first relaxed 7 starts with no symmetry in a cell of 63 atoms: the dopant on its site, with its neighbours moved out or in, with a bond broken in either of two ways, and shaken. r²SCAN then relaxed the lowest few there, each with the symmetry that it nearly had, and the best once more with no symmetry and a bond stretched. That search was repeated in a cell of 28 atoms, where free electrons cost more, and its best form, if new, was tried too. The lowest, and up to five others that might be lower at this concentration, were then relaxed in this cell. A form with less symmetry is taken only if it's lower by about 0.03 eV. In r²SCAN, a dopant whose valence differs from the replaced atom's began with a moment, and unless one is given lost it, or was lower without it. A hybrid's own relaxation, which wasn't run, might trap a carrier that this leaves free.", "known_error": "The search can miss a lower form for a dopant with two or more spare electrons. ", "site": "Zn site, beside 4 O", "point_group": "3m", "keeps_the_site's_symmetry": true, "dopant's_move_ang": 0.09, "bonds_ang": ["O 1.985", "O 1.985", "O 1.985", "O 2.047", "O 2.253"], "moment_bohr_magnetons": 1.48, "the_replaced_atom's_bonds_ang": ["O 1.969", "O 1.993", "O 1.993", "O 1.993"], "atoms_near_the_dopant_ang": ["Nb 0.000 0.000 0.000", "O 1.679 -0.969 0.426", "O -1.679 -0.969 0.426", "O 0.000 1.939 0.426", "O 0.000 0.000 -2.047", "O 0.000 0.000 2.253", "Ga 1.685 -0.973 2.516", "Ga -1.686 -0.973 2.516", "Ga 0.000 1.946 2.516", "Zn 1.712 2.926 -0.115", "Zn -1.679 -2.946 -0.115", "Zn -1.712 2.926 -0.115", "Zn -3.390 0.019 -0.115", "Zn 1.678 -2.946 -0.115", "Zn 3.390 0.019 -0.115", "In 1.673 -0.966 -3.167", "In -1.673 -0.966 -3.167", "In 0.000 1.932 -3.167", "O 0.000 -3.820 0.463", "O 3.309 1.910 0.463", "O -3.309 1.910 0.463", "O 1.646 2.855 -2.068", "O -1.649 -2.853 -2.068", "O -1.646 2.855 -2.068", "O -3.295 -0.002 -2.068", "O 1.649 -2.853 -2.068", "O 3.295 -0.002 -2.068", "O -1.659 -2.855 2.394", "O 1.643 2.864 2.394", "O -3.302 -0.009 2.394", "O -1.643 2.864 2.394", "O 1.659 -2.855 2.394", "O 3.302 -0.009 2.394"]}, "lattice_strain": {"method": "r²SCAN in VASP 6.6.1 (our patched build): the doped cell's stress, less the undoped cell's and corrected for the plane waves' cutoff and the forces left on its atoms, over the host's stiffness. This is the strain that would free the cell, to first order, averaged over the dopant's orientations. It includes the free carriers' own effect. The bands below are at the undoped lattice, and the gap's further change is the undoped host's under this strain, in r²SCAN.", "known_error": "Against measured lattices, for 17 dopants in Si, Ge, diamond, GaAs, GaSb and two oxides, the median error in the strain over the dopants' density was 0.25 Å³, or 9%, with every sign right, which passed our check. In those oxides, Nb's in SrTiO₃ was 1% too large, and Sn's in In₂O₃ 37% too small. It has no layered host. ", "mean_linear_strain_percent": 0.319, "by_axis_percent": {"across c": 0.258, "along c": 0.44}, "linear_strain_over_the_dopants'_density_ang3": 4.16, "gap's_further_change_eV": -0.04}, "bands": {"method": "Each method is a self-consistent run in VASP 6.6.1 (our patched build) on the structure above, with a Gaussian smearing of 0.08 eV and no spin–orbit coupling. Our own script unfolds its orbitals by projecting them on the host's Bloch states. A doped cell's band edge is where most of the weight of the host's edge state has gone, so the dopant's own states may lie in the gap beyond it. Where the dopant splits degenerate states, an edge or valley is the mean of those that fold onto one k-point of the cell. Changes are from the same cell with no dopant, and an edge's own shift is against the mean potential at the cores of the host's atoms beyond the dopant's neighbours. A share on an atom is that of the weight within all the atoms' spheres. Carriers count as free where over half of their orbital (or 35%, if that gives a whole number of them) lies on the host's few states nearest the edge, or nearly all on its nearest dozen, and the edge itself holds some. Two filled orbitals that share one such state evenly count as one. The plane waves reach 430 eV, with the PAW files Ga_d_GW, In_d_GW, Nb_sv, O_GW and Zn_GW. The undoped host's Fermi surface for that many carriers comes from fine k-meshes of its primitive cell, in the same method, at 0 K, and gives the rigid bands' values. The unfolded band's shift and slope at one pair of k-points then give the values with the dopant, and those with the same carriers in a uniform background in its place. Those points lie away from the array's Bragg planes, on HSE06's surface for the nearest of 0.5, 1, 2 or 3 carriers in the cell. An ordered array also slows an orbital just by mixing in the host's states that it folds nearby, as a random alloy wouldn't. So the slope is divided by that which the same mixture of up to 14 of the nearest would have in the rigid bands. The Fermi level and the edges keep the array's repulsion between those states, except among nearly level ones, whose mean is taken. The optical mass is ne²/ε₀ωp², with ωp unscreened, so a measured plasma edge lies lower by about √ε∞. It has no enhancement by phonons. None of these functionals has the carriers' dynamical screening, which narrows a real doped crystal's gap, and only the hybrid has part of their exchange. The absorption edge is the lowest vertical transition that the carriers don't block, whether or not it's allowed, with no excitons or band tails. The band that holds no carriers is taken to shift as its edge does. The array folds host states near the conduction edge onto each other, and the dopant's self-consistent potential mixes them. The scattering potential is the root-mean-square matrix element between those that first become nearly level, about 1.09 eV from the edge and 0.60 Å⁻¹ apart, times the cell's volume. Where a second band is nearly level at the same wavevector, the mean includes the element with it too, which may be zero by symmetry. In the Born approximation the rate of scattering between them goes as its square. It isn't a mobility, and says nothing of scattering between other states. It's left out where the dopant mixes them strongly with further levels. Levels are from the doped cell's valence edge, and their ranges are over the k-points that were run. The dopant's own are the states with over a quarter of their weight on it, within the energies that were looked at.", "known_error": "The masses missed our check against measured plasma energies: for 10 pairs of host and dopant, HSE06's median error was 32%, and the meta-GGAs' 19 to 34%. In HSE06, Mo in In₂O₃ got no mass, and counts as a miss. P in Ge was within 1%, Sn in In₂O₃ about 10% too light, C in GaAs 45% too heavy, and Nb in SrTiO₃ 65% too light. Two labs' masses for Al in ZnO themselves differ by a factor of 1.8. The rise of the absorption edge, or of the Fermi level over the valence edge, missed our check: for 10 donors in oxides and GaN, HSE06's was always above the measured one, by a median of 0.24 eV, or 82%, and the meta-GGAs' by 0.23 to 0.29 eV. It had the right order in 39 of the 41 pairs of one lab's samples that differ by over 0.05 eV. The gap's narrowing by carriers missed our check: for Si in β-Ga₂O₃ and Zn in GaAs, HSE06 gave only about 12% of that inferred from measurements, and the meta-GGAs about 5%. Which of a dopant's carriers are bound, and its own levels, weren't checked against measurements, and one dopant in a cell can't be a mixture of charge states. Mo on 6.25% of In₂O₃'s In sites has no free electrons here in HSE06, though measured Mo-doped films have 2 to 5×10²⁰ cm⁻³. In our tests on F in ZnO and Al in Si, a cutoff of 620 eV with finer grids moved the meta-GGAs' change of gap, Fermi level and mass by at most 1%. For Al in 54 atoms of Si, a finer k-mesh moved HSE06's by 3%, 1% and under 1%. The array's shape matters. For 147 dopants in two shapes of cell, scaled to one concentration, r²SCAN's change of gap differed by a median of 0.012 eV (28% of it), and for one in ten by over 0.04 eV, or more than its own size. Between two shapes of cell, for 120 donors and acceptors in r²SCAN, the dopant's effect on the Fermi level differed by a median of 0.006 eV (2% of its depth), and for one in ten by over 0.04 eV (9%). Its effect on the mass differed by under 4% of the mass for nine in ten. ", "r²SCAN, a meta-GGA": {"k_mesh": "3×3×3, through Γ", "spin": "It was started with a moment, and the array's moments are all parallel. An edge's level is the two spins' mean.", "outcome": "States that aren't host-like lie at the Fermi level and pin it, so each dopant gives about 1.52 free electrons to the host's conduction band, or 1.2×10²¹ cm⁻³. That is our estimate of what the band holds once it has one Fermi level with those states, whose own levels are held fixed. The run's coarse k-mesh counts 1.53. It's more sensitive still to the dopant's bonds, which are r²SCAN's in every method. ", "moment_bohr_magnetons": {"cell": 1.48, "in_the_dopant's_sphere": 1.1, "in_its_neighbours'": 0.03}, "undoped_gap_eV": 1.746, "gap_change_eV": 0.065, "conduction_edge": {"shift_eV": -0.02, "weight_kept_percent": 99, "on_the_dopant_percent": 0.3, "minority_spin_over_majority_eV": 0.013}, "valence_edge": {"shift_eV": -0.085, "weight_kept_percent": 80, "on_the_dopant_percent": 0.2, "minority_spin_over_majority_eV": 0.002}, "free_electrons": {"with_the_dopant": {"fermi_level_above_the_conduction_edge_eV": 1.238, "fermi_level_above_the_valence_edge_eV": 3.049, "absorption_edge's_rise_eV": 1.305}, "undoped_with_rigid_bands": {"fermi_level_above_the_conduction_edge_eV": 1.238, "absorption_edge's_rise_eV": 1.241, "optical_mass_in_electron_masses": 0.435, "optical_mass_by_axis": {"across c": 0.427, "along c": 0.452}, "unscreened_plasma_energy_eV": 1.92, "states_at_the_fermi_level_per_eV_cm3": 1.9e+21}}, "scattering_potential_for_electrons_eV_ang3": 14.0, "energies_looked_at_eV": [-1.1, 5.3], "notes": ["We couldn't follow the unfolded band at the sampled k-points, where the dopant mixes strongly with it or another band crosses it, so it's given no mass, and its Fermi level takes the host's band as rigid beyond the edge."]}, "TASK, a meta-GGA made for band gaps": {"k_mesh": "3×3×3, through Γ", "spin": "It was started with a moment, and the array's moments are all parallel. An edge's level is the two spins' mean.", "outcome": "States that aren't host-like lie at the Fermi level and pin it, so each dopant gives about 1.24 free electrons to the host's conduction band, or 9.5×10²⁰ cm⁻³. That is our estimate of what the band holds once it has one Fermi level with those states, whose own levels are held fixed. The run's coarse k-mesh counts 1.21. It's more sensitive still to the dopant's bonds, which are r²SCAN's in every method. ", "moment_bohr_magnetons": {"cell": 1.81, "in_the_dopant's_sphere": 1.4, "in_its_neighbours'": -0.05}, "undoped_gap_eV": 2.672, "gap_change_eV": 0.048, "conduction_edge": {"shift_eV": -0.039, "weight_kept_percent": 99, "on_the_dopant_percent": 0.3, "minority_spin_over_majority_eV": 0.031}, "valence_edge": {"shift_eV": -0.086, "weight_kept_percent": 82, "on_the_dopant_percent": 0.2, "minority_spin_over_majority_eV": 0.003}, "free_electrons": {"with_the_dopant": {"fermi_level_above_the_conduction_edge_eV": 1.012, "fermi_level_above_the_valence_edge_eV": 3.732, "absorption_edge's_rise_eV": 1.06, "optical_mass_in_electron_masses": 0.449, "unscreened_plasma_energy_eV": 1.71}, "undoped_with_rigid_bands": {"fermi_level_above_the_conduction_edge_eV": 1.033, "absorption_edge's_rise_eV": 1.035, "optical_mass_in_electron_masses": 0.42, "optical_mass_by_axis": {"across c": 0.412, "along c": 0.437}, "unscreened_plasma_energy_eV": 1.77, "states_at_the_fermi_level_per_eV_cm3": 1.7e+21}}, "conduction_band_at_the_level_that_one_electron_for_each_dopant_would_reach": {"slope_over_the_undoped_band's": 0.94, "with_only_the_seven_nearest_put_down_to_the_array": 0.94, "with_the_array's_own_slowing": 0.93, "weight_kept_percent": 87, "on_the_dopant_percent": 5.9, "mostly_in_its_shell": "d", "on_the_replaced_atom_when_undoped_percent": 0.5}, "dopant's_own_levels": [{"shell": "d", "lies": "in the conduction band", "spin": "majority", "mean_eV": 3.72, "range_eV": [3.71, 3.72], "filled_percent": 89, "on_the_dopant_percent": 77}, {"shell": "d", "lies": "in the conduction band", "spin": "majority", "mean_eV": 5.92, "range_eV": [5.8, 6.05], "filled_percent": 0, "on_the_dopant_percent": 51}], "energies_looked_at_eV": [-1.1, 6.2]}, "LAK, a meta-GGA made for gaps and bonding": {"k_mesh": "3×3×3, through Γ", "spin": "It was started with a moment, and the array's moments are all parallel. An edge's level is the two spins' mean.", "outcome": "States that aren't host-like lie at the Fermi level and pin it, so each dopant gives about 1.39 free electrons to the host's conduction band, or 1.1×10²¹ cm⁻³. That is our estimate of what the band holds once it has one Fermi level with those states, whose own levels are held fixed. The run's coarse k-mesh counts 1.36. It's more sensitive still to the dopant's bonds, which are r²SCAN's in every method. ", "moment_bohr_magnetons": {"cell": 1.64, "in_the_dopant's_sphere": 1.23, "in_its_neighbours'": 0.05}, "undoped_gap_eV": 1.978, "gap_change_eV": 0.086, "conduction_edge": {"shift_eV": 0.001, "weight_kept_percent": 99, "on_the_dopant_percent": 0.4, "minority_spin_over_majority_eV": 0.012}, "valence_edge": {"shift_eV": -0.085, "weight_kept_percent": 81, "on_the_dopant_percent": 0.2, "minority_spin_over_majority_eV": 0.002}, "free_electrons": {"with_the_dopant": {"fermi_level_above_the_conduction_edge_eV": 1.128, "fermi_level_above_the_valence_edge_eV": 3.191, "absorption_edge's_rise_eV": 1.214, "optical_mass_in_electron_masses": 0.44, "unscreened_plasma_energy_eV": 1.83}, "undoped_with_rigid_bands": {"fermi_level_above_the_conduction_edge_eV": 1.155, "absorption_edge's_rise_eV": 1.157, "optical_mass_in_electron_masses": 0.425, "optical_mass_by_axis": {"across c": 0.419, "along c": 0.437}, "unscreened_plasma_energy_eV": 1.86, "states_at_the_fermi_level_per_eV_cm3": 1.8e+21}}, "conduction_band_at_the_level_that_one_electron_for_each_dopant_would_reach": {"slope_over_the_undoped_band's": 0.96, "with_only_the_seven_nearest_put_down_to_the_array": 0.96, "with_the_array's_own_slowing": 0.96, "weight_kept_percent": 95, "on_the_dopant_percent": 2.3, "mostly_in_its_shell": "d", "on_the_replaced_atom_when_undoped_percent": 0.5}, "dopant's_own_levels": [{"shell": "d", "lies": "in the conduction band", "spin": "majority", "mean_eV": 3.18, "range_eV": [3.17, 3.19], "filled_percent": 82, "on_the_dopant_percent": 75}, {"shell": "d", "lies": "in the conduction band", "spin": "majority", "mean_eV": 5.31, "range_eV": [5.23, 5.44], "filled_percent": 0, "on_the_dopant_percent": 48}, {"shell": "d", "lies": "in the conduction band", "spin": "minority", "mean_eV": 5.55, "range_eV": [5.29, 5.91], "filled_percent": 0, "on_the_dopant_percent": 49}], "energies_looked_at_eV": [-1.1, 5.6]}, "no_result": {"HSE06": "It wasn't run in this cell."}}, "run_times": ["PBEsol relaxation of a doped cell in VASP, 14 runs (28 to 63 atoms): 122 to 1,338 s each on 8 vCPUs (AMD EPYC, Intel Xeon).", "r²SCAN relaxation of a doped cell in VASP, 10 runs (28 to 112 atoms): 1,739 to 8,682 s each on 32 vCPUs (AMD EPYC, Intel Xeon).", "r²SCAN relaxation of a doped cell in VASP, 2 runs (28 atoms): 883 to 1,350 s each on 16 vCPUs (AMD EPYC).", "r²SCAN bands of the doped cell in VASP (112 atoms): 3,249 s on 32 vCPUs (AMD EPYC).", "r²SCAN bands of the undoped cell in VASP (112 atoms): 1,298 s on 32 vCPUs (AMD EPYC).", "r²SCAN bands of the undoped cell with carriers in a uniform background in VASP (112 atoms): 1,754 s on 32 vCPUs (AMD EPYC).", "TASK bands of the doped cell in VASP (112 atoms): 4,290 s on 32 vCPUs (AMD EPYC).", "TASK bands of the undoped cell in VASP (112 atoms): 3,031 s on 32 vCPUs (AMD EPYC).", "TASK bands of the undoped cell with carriers in a uniform background in VASP (112 atoms): 2,335 s on 32 vCPUs (AMD EPYC).", "LAK bands of the doped cell in VASP (112 atoms): 4,273 s on 32 vCPUs (AMD EPYC).", "LAK bands of the undoped cell in VASP (112 atoms): 1,080 s on 32 vCPUs (Intel Xeon).", "r²SCAN stress of the doped cell in VASP (112 atoms): 5,669 s on 32 vCPUs (AMD EPYC).", "r²SCAN stress of the undoped cell in VASP (112 atoms): 1,818 s on 32 vCPUs (AMD EPYC)."]}